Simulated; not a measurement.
{"formula": "Mn4Sb3As", "space_group": "P-6m2", "property": "magnetic moments under pressure", "method": {"name": "r²SCAN, from cells of slightly less and more volume with the shape and atoms relaxed, at 0 K", "program": "dft", "known_error": "In our tests of r²SCAN on three strongly magnetic metals, the net moment's fall with pressure was within 12% of the measured one in two of them, but three times too small in YFe₂, and in 29 crystals whose d ln m/d ln V was 1 or more, another meta-GGA found no magnetic order in half, and typically differed by a factor of two in the rest."}, "notes": ["r²SCAN can give V, Cr or Mn moments that are too large, or that the real metal lacks, and may then make it far too soft. In one test, on ten metals in which a third or more of the atoms were of those elements and had at least 1 μB, three bulk moduli were 24 to 43% below the measured ones, and the rest within 18%.", "The values leave out spin–orbit coupling.", "The remaining notes are on the crystal's structure and ground state.", "r²SCAN can give a metal moments that are too large, or that the real one lacks, and can choose the wrong order.", "r²SCAN's large moments on Mn made several metals' volumes over 5% too large in our tests."], "values": {"log_moment_slope_with_log_volume": 0.76, "hydrostatic_bulk_modulus_GPa": 51.4}, "structure": {"cell": {"a": 4.04, "c": 11.685}, "sites": [["Mn", "2g", 0, 0, 0.1276], ["Mn", "2g", 0, 0, 0.3834], ["Sb", "1c", "1/3", "2/3", 0], ["Sb", "2i", "2/3", "1/3", 0.254], ["As", "1d", "1/3", "2/3", 0.5]], "relaxed_in": "r²SCAN", "starting_structure": "a calculated one from the Materials Project"}, "ground_state": {"method": "r²SCAN", "program": "dft", "energy_above_hull_meV_per_atom": 29, "magnetic_order": "ferromagnetic"}, "notes_on_the_results": {"notes": ["With 2% less and more volume (steps of 0.02 in ln V), and the shape and atoms relaxed, in the same magnetic order, the pressure changes by +1.03 and −1.02 GPa, which is a bulk modulus of 51.4 GPa. Each 1% of volume changes a by 0.23% and c by 0.54%.", "The integral of the spin density's size, which is 2.16 μB per atom, changes by −1.57% when squeezed and by +1.47% when stretched, so d ln m/d ln V is 0.76. The net moment changes by −0.256 and +0.222 μB per formula unit."]}, "run_times": {"this_property": ["r²SCAN relaxation in a fixed cell, 5 runs (8 atoms, 720 k-points, spin-polarised): from 11 s (2 steps) to 43 s (4 steps) on 16 vCPUs, summing to 1.7 min."]}}